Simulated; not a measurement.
{"formula": "MnGa2Se4", "space_group": "I-42m", "property": "orbital make-up of the electronic states", "method": {"name": "r²SCAN, with Löwdin's projections of the states", "program": "our DFT code", "known_error": "In our tests on 61 crystals, our DFT code and VASP agreed within 0.05 eV on a centre and 1 point on a share nine times in ten, but another choice of orbitals often changes a share by 10 to 60% of itself, and typically moves a centre by 0.1 eV, or by 0.3 for an early metal's d and 0.7 for a metal's p."}, "notes": ["Our DFT code projects the states on free atoms' orbitals, made orthogonal by Löwdin's method, and our own script averages over energy, so counts and shares are approximate.", "A shell's centre is the mean energy of the middle 80% of its filled states, over all its element's atoms, and its marks are the means around their 10% and 90% points. Its count includes its share of the bonds, so a formally empty shell has one too.", "Energies are from the valence-band top, and states are counted down to −12 eV, or −17 for Ga 4s, Ga 4p and Se 4p. A shell may have gaps between its marks, so its centre is a mean and needn't be a level. Weight in a distant band can pull a mark far out, and the centre too.", "The shares of the highest filled and the lowest empty state are means over any states that are degenerate with them. Those within 0.3 eV can differ, since a flatter band nearby can outweigh that state.", "The rest of the states lies in shells that aren't named, such as most elements' outer s, or in no orbital, as between the atoms. Most metals' empty p shells aren't projected on, so their neighbours' counts and shares take in part of that weight.", "These states are calculated without spin–orbit coupling, which would split Se 4p.", "The remaining notes are on the crystal's structure and ground state.", "A real form can lie above another if it is made at high pressure or temperature. DFT can also misrank two forms, as r²SCAN puts rutile above anatase, and hcp Co above bcc.", "r²SCAN can choose the wrong magnetic order, or give one to a crystal that really has none."], "caution": "The crystal's structure or ground state is in some doubt; see the notes after the results.", "structure": {"cell": {"a": 5.469, "c": 11.677}, "sites": [["Mn", "2a", 0, 0, 0], ["Ga", "4d", 0, 0.5, 0.25], ["Se", "8i", 0.232, 0.232, 0.3755]], "relaxed_in": "r²SCAN", "starting_structure": "a calculated one from the Materials Project"}, "values": {"filled_shells": {"Mn 3d": {"electrons_per_atom": 5.3, "centre_eV": -2.81, "lower_mark_eV": -3.9, "upper_mark_eV": -1.0}, "Ga 4s": {"electrons_per_atom": 1.0, "centre_eV": -7.32, "lower_mark_eV": -13.5, "upper_mark_eV": -4.7}, "Ga 4p": {"electrons_per_atom": 1.7, "centre_eV": null, "lower_mark_eV": null, "upper_mark_eV": -2.0}, "Se 4p": {"electrons_per_atom": 4.6, "centre_eV": -2.64, "lower_mark_eV": -5.4, "upper_mark_eV": -0.8}}, "shares_within_0.3_eV_of_the_valence_band_top_percent": {"Se 4p": 80, "Mn 3d": 15, "Ga 4p": 2, "the rest": 3}, "shares_within_0.3_eV_of_the_conduction_band_bottom_percent": {"Ga 4s": 35, "Se 4p": 26, "Mn 3d": 15, "Ga 4p": 3, "the rest": 22}, "shares_of_the_highest_filled_state_percent": {"Se 4p": 82, "Mn 3d": 14, "Ga 4p": 1, "Ga 4s": 1, "the rest": 3}, "shares_of_the_lowest_empty_state_percent": {"Ga 4s": 39, "Se 4p": 24, "Mn 3d": 11, "the rest": 25}}, "ground_state": {"method": "r²SCAN", "program": "our DFT code", "energy_above_hull_meV_per_atom": 12, "magnetic_order": "antiferromagnetic"}, "notes_on_the_results": {"notes": ["Part of Ga 4p lies far down, among the s bands, which pull its lower mark down to −13.0 eV, and can pull its centre too, which comes out at −5.75 eV, so neither is given as a value.", "The remaining notes are on the crystal's structure and ground state.", "The crystal lies 12 meV per atom above another structure of this formula, a measured one (COD 7222755) in space group I-4.", "Without a U, the gap in r²SCAN of a compound with moments on an open d shell can be several times too narrow."]}, "run_times": {"this_property": ["Our DFT code, r²SCAN single point with density of states (14 atoms, 75 k-points, 500-point k-mesh for the density of states, spin-polarised): 30 s on 16 vCPUs (AMD EPYC)."]}}